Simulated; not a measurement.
{"formula": "MgV4O10·4H2O", "space_group": "P-1", "property": "magnetic ground state among collinear orders", "method": {"name": "r²SCAN+U (U = 1 eV on V)", "program": "dft", "known_error": "On oxides and halides with a U in our tests, it told rightly whether a magnet has a net moment or is an antiferromagnet in 158 of 184, missed measured ordered moments by 0.3 μB on average, and gave an order to 10 of 11 that really have none. Its competing phases and elements may have used one too. Put on one zero, their energies agreed within 0.13 meV per atom in nine of ten, but about one magnetic run in fifty ended in another state."}, "notes": ["The moments are spins alone, and a site's is that within a sphere whose radius is about 0.4 of its atom's shortest bond.", "A label such as V1 counts that element's sites, in the structure's order.", "A U can give moments to a compound with one d electron that really has none, as it does the metal SrVO₃, and VO₂, whose ions really pair."], "caution": "Some of these results are doubtful; see the notes after them.", "structure": {"cell": {"a": 6.292, "b": 6.467, "c": 7.958, "alpha": 85.46, "beta": 67.28, "gamma": 78.93}, "sites": [["Mg", "1a", 0, 0, 0], ["V", "2i", 0.226, 0.3388, 0.3994], ["V", "2i", 0.2756, 0.8202, 0.5328], ["O", "2i", 0.1146, 0.6279, 0.51], ["O", "2i", 0.1415, 0.282, 0.9177], ["O", "2i", 0.1735, 0.8914, 0.7448], ["O", "2i", 0.2497, 0.0331, 0.3949], ["O", "2i", 0.2777, 0.8701, 0.0687], ["O", "2i", 0.3423, 0.3857, 0.1847], ["O", "2i", 0.4324, 0.2899, 0.5314], ["H", "2i", 0.1889, 0.3562, 0.9948], ["H", "2i", 0.2498, 0.2948, 0.7928], ["H", "2i", 0.3059, 0.9236, 0.1674], ["H", "2i", 0.415, 0.7735, -0.0062]], "relaxed_in": "r²SCAN+U (U = 1 eV on V)", "starting_structure": "a calculated one from the Materials Project"}, "values": {"magnetic_order": "ferromagnetic", "kind_of_order_is_decided_in_this_method": false, "net_moment_μB_per_formula_unit": 2.0, "magnetisation_T": 0.08, "site_moments_μB": {"V1": 0.68, "V2": 0.06, "O6": -0.1}, "list_of_orders": [{"order": "spins opposed in none of the V1–V1 pairs at 3.12 Å, all at 5.13 Å, all at 5.48 Å and all at 6.35 Å", "energy_meV_per_magnetic_atom": -0.2}, {"order": "spins opposed in none of the V1–V1 pairs at 3.12 Å, all at 5.13 Å, all at 5.48 Å and none at 6.35 Å", "energy_meV_per_magnetic_atom": -0.1}, {"order": "spins opposed in none of the V1–V1 pairs at 3.12 Å, none at 5.13 Å, none at 5.48 Å and all at 6.35 Å", "energy_meV_per_magnetic_atom": 0.0}, {"order": "parallel spins", "energy_meV_per_magnetic_atom": 0}, {"order": "spins opposed in all of the V1–V1 pairs at 3.12 Å, all at 5.13 Å, none at 5.48 Å and all at 6.35 Å", "energy_meV_per_magnetic_atom": 2.0}]}, "ground_state": {"method": "r²SCAN+U", "program": "dft", "energy_above_hull_meV_per_atom": 0}, "notes_on_the_results": {"notes": ["By their coarse meshes of k-points, the list's energies can be several meV off.", "The magnetic order is undecided, since the lowest states are too close to rank with confidence. One of them has opposed spins and no net moment, and the values are for another.", "No state is clearly lower than this one, of those found from 18 collinear starts. The list's distances and energies, per magnetic atom, are from rougher runs with fewer k-points, on the structure relaxed from parallel spins. With the full k-points, and relaxed only where that promised a gain, the best other state lies 0.2 meV per magnetic atom lower. That is so slight that parallel spins are shown by convention. The gap depends on the order: in r²SCAN+U and on the same k-points, another state, with opposed spins and no net moment, has a gap that is 0.21 eV wider. The list leaves out further states, from +0.4 up. The atoms that count as magnetic here are half of the V.", "The electrons with a U may settle in several states, and this is the lowest that a search found in this cell."]}}